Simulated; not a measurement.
{"fragment": "H", "formula": "H", "covered_by": "H*, 10 in the cell, or 10.7 a nm²", "face": "NiAl(110)", "about": "Part of a network of reactions for the thermal atomic layer deposition of NiAl on itself. The slab was cut from the crystal at rev-vdW-DF2's lattice (a = 2.881 Å), and is 6.2 Å thick, with its lowest 50% of atoms held and Al and Ni outermost. In rev-vdW-DF2 it had the lowest surface energy of 8 endings of 5 low-index faces that aren't polar, each in its smallest cell, at chemical potentials midway between those of the film's equilibria with its two neighbouring solids. In rev-vdW-DF2's tests of this slab with Cl, CO and an adatom, a finer k-mesh than the energies' moved an energy of adsorption by up to 0.02 eV (1.2%), a wider cell (where the site was the same) by 0.01 eV (1.1%), and more held layers by 0.04 eV (2.9%), where the percentages are of those energies' mean size.", "method": "Plane-wave PAW DFT in our DFT code. rev-vdW-DF2 made the structures and vibrations, from starts that learned potentials proposed, and r²SCAN+rVV10, optB88-vdW and RPBE are single points on those structures. optB88-vdW is close kin to rev-vdW-DF2, so their agreement shows little. RPBE has no dispersion, so it binds large fragments too weakly, to the slab and to each other. A star marks what is adsorbed. Energies are electronic, with no zero-point energy unless they say so. PET-MAD ran with D3 dispersion. The slab is Al32Ni32, with its lowest 32 atoms held, in a cell of 0.94 nm² by 20 Å, with a dipole correction. Its k-mesh is 2×2 shifted for structures and 3×3 for energies, which are extrapolated from a Gaussian smearing of 0.2 eV. Each energy had a search for lower electronic states. rev-vdW-DF2's also tested for a magnet, and the other methods have spin only where it found one. In a bond or a structure the slab's atoms are marked (s) and the layer's (l), and z is from the slab's highest atom under the layer alone. Atoms count as bonded within 1.22 times the sum of their covalent radii plus 0.1 Å, and hollows of different stacking aren't told apart. Wavenumbers are with the slab held still, so by the reduced mass the stretch of a bond to one of its atoms is too low, by up to about half where that atom is much the lighter. The layer is held still too, so the stretch of a heavy atom's bond to one of its light atoms can be several times too low. The layer's copies are spectators, and whatever the equation names is added to them. Every structure has that same count, which stay whole on the slab but are arranged anew, and its energy is taken against the layer alone, as its own search arranged it, which needn't be the lowest way. What is added can squeeze the spectators into the rest of a small cell, which can cost more than on a wide face at this coverage. Only a metal atom that is added, bare or in a complex, may bond to spectators, and not if one of its ligands is their like. Any other bond to one counts as another species, and so as another step. Whether such a layer would form, or last at a process's temperature, isn't tested here.", "the_layer_alone_in_rev-vdW-DF2": {"copies_by_their_bonds": {"H to 1 Al and 2 Ni": 6, "H to 1 Al and 1 Ni": 4}}, "known_errors": ["Against 9 binding energies of H, O and small molecules on Ru, Rh and Ir, derived from measurements, the mean absolute error was 0.33 eV (29% of the mean size) in rev-vdW-DF2, 0.49 (43%) in r²SCAN+rVV10, 0.33 (29%) in optB88-vdW and 0.29 (25%) in RPBE. In rev-vdW-DF2, all of them were too strong. RPBE's error is mostly that of NH₃ and two alkanes, which it binds too weakly or not at all. In rev-vdW-DF2, 7 differences between them of over 0.2 eV (0.61 on average) were 25% off, and 100% had the right sign. So rev-vdW-DF2 missed our pass mark (0.2 eV and 25%, with differences under 50% off and 85% right in sign). Trends between faces are barely tested. No measured case had a halogen, a precursor or a large ligand, or was on Mo or a compound.", "That check is of clean faces. Among spectators only two values were checked, water's binding among O on Ru and CO's barrier to burning among O on Rh (with 0.44 of a layer, against the measured 0.5), and the mean absolute error was 0.18 eV (20% of the mean size) in rev-vdW-DF2, 0.33 (37%) in r²SCAN+rVV10, 0.18 (21%) in optB88-vdW and 0.27 (30%) in RPBE. These are too few for a pass.", "A lower arrangement may exist. A fragment that is no step's reactant has seldom had such a start.", "Of 161 random states and tops on covered faces, a search twice as long from another seed found one lower by over 0.1 eV for 29 (18%), by 1.12 eV at most, and only a higher one for 25. It found one for 1 of the 2 that had none.", "In 14 random cases with no spin in the narrower cells, VASP's r²SCAN+rVV10 gave the saddles' heights over their two ends within 0.008 eV of this program's on average (1.0% of their mean size), and 0.04 eV at worst."], "search": "The learned potential PET-MAD relaxed 72 starts, and then 32 changes to the lowest. Some were set aside, as a spectator rose out of contact with the slab (2 starts). Another learned potential relaxed the lowest again. DFT relaxed 5 of the proposed structures.", "reaction": "0.5 H2(g) → H*", "its_energy_eV": {"covered": {"rev-vdW-DF2": 0.04, "r²SCAN+rVV10": -0.04, "optB88-vdW": 0.04, "RPBE": 0.15, "range": "0.19 eV, of values near zero (0.08 eV without RPBE)", "signs": "differ"}, "clean": {"rev-vdW-DF2": -0.31, "r²SCAN+rVV10": -0.45, "optB88-vdW": -0.25, "RPBE": -0.18}}, "rise_from_the_clean_face_eV": {"rev-vdW-DF2": 0.34, "r²SCAN+rVV10": 0.41, "optB88-vdW": 0.29, "RPBE": 0.32, "range": "0.12 eV, 35% of their mean size (0.12 eV without RPBE)", "signs": "agree"}, "in_rev-vdW-DF2": {"bonded": "H to 2 Al and 1 Ni", "bonded_on_the_clean_face": "H to 1 Al and 2 Ni", "bonds_to_the_slab_Å": {"H1–Ni(s)": [1.61], "H1–Al(s)": [1.94, 1.98]}, "bader_charge_e": -0.59, "work_function_eV": {"the_layer_alone": 4.58, "with_it": 4.59}, "wavenumbers_cm-1": "634 809 1365", "to_the_nearest_spectators_Å": ["H1–H(l) 2.37", "H1–H(l) 2.38", "H1–H(l) 2.85"], "structure_Å": "H1 0.00 0.00 1.07; Al(s) 0.20 1.50 -0.15; Al(s) -1.38 -0.75 -0.14; Ni(s) 1.11 -0.73 0.16; H(l) 2.36 0.13 0.91; H(l) 0.80 -2.24 0.93; H(l) -2.82 0.22 0.79"}, "run_times": ["a search for a fragment's layers with the learned potential PET-MAD (86 atoms): 990 s on 16 vCPUs (AMD EPYC).", "anneals by molecular dynamics, and relaxations with a learned potential, and not DFT (74 atoms): 138 s on one shared H100.", "relaxations with a learned potential, and not DFT, 2 runs (74 to 75 atoms): 1 to 2 s each on one shared H100.", "rev-vdW-DF2 relaxation of a slab in our DFT code, 10 runs (74 to 75 atoms): 20 to 78 s each on 16 vCPUs (AMD EPYC, Intel Xeon).", "rev-vdW-DF2 single point on a slab in our DFT code, with a search for lower electronic states, 5 runs (74 to 75 atoms): 15 to 726 s each on 16 vCPUs (AMD EPYC, Intel Xeon).", "a search for a fragment's poses with the learned potential PET-MAD (65 atoms): 31 s on 16 vCPUs (AMD EPYC).", "a search for a fragment's poses among spectators with the learned potential PET-MAD (75 atoms): 142 s on 16 vCPUs (Intel Xeon).", "r²SCAN+rVV10 single point on a slab in our DFT code, with a search for lower electronic states, 2 runs (74 to 75 atoms): 92 to 180 s each on 16 vCPUs (AMD EPYC, Intel Xeon).", "optB88-vdW single point on a slab in our DFT code, with a search for lower electronic states, 2 runs (74 to 75 atoms): 22 to 67 s each on 16 vCPUs (AMD EPYC, Intel Xeon).", "RPBE single point on a slab in our DFT code, with a search for lower electronic states, 2 runs (74 to 75 atoms): 30 to 74 s each on 16 vCPUs (AMD EPYC, Intel Xeon).", "rev-vdW-DF2 force constants of an adsorbate by finite differences in our DFT code (75 atoms): 43 s on 16 vCPUs (AMD EPYC)."]}